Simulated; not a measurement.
{"formula": "BiU2O2", "space_group": "I4/mmm", "property": "relaxed structure and formation energy", "method": {"name": "r²SCAN", "program": "dft", "known_error": "On compounds of Pa to Cm in our tests, with or without rVV10, it missed over 50 measured formation enthalpies by 0.07 to 0.08 eV per atom and 147 volumes by 2.2% on average. Its competing phases and elements may have used any of our builds. Put on one zero, their energies agreed within 0.13 meV per atom in nine of ten, but about one magnetic run in fifty ended in another state."}, "notes": ["A learned potential took the relaxation's first steps, and DFT finished it. No distortion of lower symmetry was looked for, except any that an order of spins or orbitals brings, so the crystal may be unstable against one.", "In our tests the cohesive energies of Th to Cm missed by up to 1 eV per atom.", "Without spin–orbit coupling, which lowers free atoms of Tl, Pb, Bi and Po, the cohesive energy is too high.", "The states at the Fermi level are averaged over about 0.1 eV.", "The formation energy is relative to rhombohedral Bi, α-U and O₂ molecules.", "A partly filled 5f shell has several states in r²SCAN, and a calculation can end in one that is up to 0.1 eV per atom above the lowest, with another gap and another ranking of the magnetic orders. In our tests, r²SCAN's volumes for metals with moments on uranium ran from 4% too small to 7% too large.", "The moments on uranium are the spins alone, without the orbital moment, which opposes the spin and is usually as large or larger. The real moments on uranium, and their order, may be quite different, and in many such metals they vanish.", "Uranium has no stable isotope, so this crystal is radioactive.", "Spin–orbit coupling, which is left out, splits the 5f bands of uranium, and DFT can miss strong correlation in them, so the real states at the Fermi level may be quite different.", "Without a U, r²SCAN can turn an insulating oxide or halide with moments into a metal.", "r²SCAN can give a metal moments that are too large, or that the real one lacks, and can choose the wrong order."], "caution": "Some of these results are doubtful; see the notes after them.", "values": {"formation_energy_eV_per_atom": -2.443, "cohesive_energy_eV_per_atom": 6.22, "band_gap_eV": 0.0, "states_at_fermi_level_per_eV_per_atom": 0.68, "unenhanced_sommerfeld_coefficient_mJ_per_K2_per_mol_of_atoms": 1.6, "density_g_per_cm3": 11.66, "volume_Å3_per_atom": 20.43, "magnetic_order": "ferromagnetic", "kind_of_order_is_decided_in_this_method": true, "net_moment_μB_per_formula_unit": 5.0, "dimensions_of_bonding": 3, "is_polar": false, "nearest_neighbours_Å": {"U–O": 2.34, "Bi–U": 3.45}, "neighbours": {"Bi": "8 U at 3.45 Å", "U": "4 O at 2.34 Å, 4 Bi at 3.45 Å and 4 U at 3.74 Å", "O": "4 U at 2.34 Å"}, "shortest_distances_of_other_pairs_Å": {"Bi–Bi": 3.99}}, "structure": {"cell": {"a": 3.993, "c": 12.815}, "sites": [["Bi", "2a", 0, 0, 0], ["U", "4e", 0, 0, 0.3459], ["O", "4d", 0, 0.5, 0.25]], "relaxed_in": "r²SCAN", "before_relaxation": {"source": "a guess, made by putting other elements into another crystal's structure, and relaxing or resizing it with learned potentials", "space_group": "I4/mmm", "cell": {"a": 3.982, "c": 12.657}, "sites": [["Bi", "2a", 0, 0, 0], ["U", "4e", 0, 0, 0.3467], ["O", "4d", 0, 0.5, 0.25]]}}, "notes_on_the_results": {"notes": ["Without spin–orbit coupling, the formation energy of a compound of Pb or Bi is probably too low.", "Through its 4 O, U shares edges with 4 U, and corners with 4 U (U–O–U 117°). That count leaves out Bi.", "No energy above the hull was calculated in this method.", "An order of the f orbitals strains the crystal by up to 0.4% and shifts atoms by up to 0.02 Å, which is averaged out in the structure that is given. Before that averaging, U has 4 O (1 at 2.31, 2 at 2.35 and 1 at 2.37 Å).", "The f electrons can settle in several states here, and a plain start needn't reach the lowest. So after a first relaxation and search of the magnetic orders, the DFT code searched for it, on coarse settings and with no symmetry imposed. The r²SCAN structure and order were then found again, starting from that search's orbitals, which may have less symmetry than the structure that is given. A lower state may still exist, as in a larger cell. Each search of the orbitals was also tried with a negligible U, of 10⁻⁶ eV, which can change where it ends. The crystal isn't compared with competing phases, since their orbitals weren't searched in that way. The ground state wasn't run with spin–orbit coupling, since such a run can't be started from chosen orbitals here."]}, "run_times": {"relaxation_and_ground_state": ["The learned potential PET-OMat, first guess at the structure, which DFT may not use (5 atoms): 9 s on 4 vCPUs (Intel Xeon).", "r²SCAN single point, 42 runs: from 13 s (5 atoms, 288 k-points, light settings) to 32 min (20 atoms, 120 k-points, spin-polarised, light settings) on 4 vCPUs (Intel Xeon), summing to 3.8 h.", "r²SCAN single point, 4 runs: from 18 s (10 atoms, 144 k-points, spin-polarised, light settings) to 3.5 min (20 atoms, 288 k-points, spin-polarised) on 16 vCPUs (Intel Xeon), summing to 7.1 min.", "r²SCAN relaxation, 3 runs (5 atoms, spin-polarised): from 3.0 min (400 k-points, 7 steps) to 58 min (420 k-points, 13 steps) on 4 vCPUs (Intel Xeon), summing to 97 min.", "r²SCAN relaxation, 11 runs (spin-polarised): from 52 s (10 atoms, 200 k-points, 6 steps) to 3.9 h (10 atoms, 196 k-points, 21 steps) on 16 vCPUs, summing to 6.4 h.", "r²SCAN relaxation, 2 runs (spin-polarised): 30 min (10 atoms, 468 k-points, 2 steps) and 51 min (20 atoms, 120 k-points, 10 steps) on 32 vCPUs (Intel Xeon).", "r²SCAN single point, 2 runs (10 atoms, spin-polarised): 15 s (144 k-points, light settings) and 73 s (576 k-points) on 16 vCPUs (Intel Xeon).", "r²SCAN relaxation, with its SCF unconverged, 4 runs (spin-polarised): from 88 s (10 atoms, 225 k-points) to 37 min (20 atoms, 120 k-points, 2 steps) on 16 vCPUs (Intel Xeon), summing to 74 min.", "r²SCAN search for the lowest filling of the orbitals, 6 runs (spin-polarised, light settings): from 34 s (5 atoms, 24 k-points) to 4.6 min (10 atoms, 12 k-points) on 4 vCPUs (Intel Xeon), summing to 8.8 min.", "r²SCAN single point with band energies, 2 runs (5 atoms, 924 k-points, spin-polarised): 16 min (bands at 67 k-points) and 28 min (bands at 1,124 k-points) on 4 vCPUs (Intel Xeon).", "Together these used 192 vCPU-hours."]}}